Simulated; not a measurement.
{"formula": "KMnPuBr6", "space_group": "P-31c", "property": "Bader charges", "method": {"name": "r²SCAN+U (U = 1.7 eV on Mn and 1 eV on Pu), with Bader's analysis of the density", "program": "our DFT code", "known_error": "In our tests on over 100 crystals, our DFT code's and VASP's mean charges of an element differed by 0.01 e in the median, and by about 0.3 e at most, in perchlorates, where our DFT code's match a calculation with all the electrons."}, "notes": ["A Bader charge is not an oxidation state: in a salt it's usually smaller, and in an alloy it also counts how the atoms share the space.", "Our own script averages the atoms' charges, and gives any maximum of the density on a bond between two like atoms of a non-metal or metalloid to those atoms.", "The values leave out spin–orbit coupling.", "The remaining notes are on the crystal's structure and ground state.", "In our tests on five chlorides and bromides, the gap in r²SCAN with a U was up to 1.5 eV too narrow.", "With spin–orbit coupling a gap in r²SCAN+U is usually too narrow, so it needn't be nearer the real one than the gap without.", "r²SCAN+U can choose the wrong magnetic order, or give one to a crystal that really has none."], "caution": "The crystal's structure or ground state is in some doubt; see the notes after the results.", "values": {"mean_charges_e": {"K": 0.87, "Mn": 1.37, "Pu": 1.96, "Br": -0.7}, "mean_basin_volumes_Å3": {"K": 23.2, "Mn": 12.5, "Pu": 21.6, "Br": 42.4}}, "structure": {"cell": {"a": 7.249, "c": 14.17}, "sites": [["K", "2b", 0, 0, 0], ["Mn", "2c", "1/3", "2/3", 0.25], ["Pu", "2d", "2/3", "1/3", 0.25], ["Br", "12i", 0.0185, 0.375, 0.1379]], "relaxed_in": "r²SCAN+U (U = 1.7 eV on Mn and 1 eV on Pu)", "starting_structure": "a calculated one from the Alexandria database"}, "ground_state": {"method": "r²SCAN+U", "program": "our DFT code", "energy_above_hull_meV_per_atom": 20, "magnetic_order": "antiferromagnetic"}, "notes_on_the_results": {"notes": ["The basins leave out 3% of the cell, where the density is under 0.001 electrons per bohr³.", "The remaining notes are on the crystal's structure and ground state.", "The ground state's moments on plutonium are the spins alone, without the orbital moments that spin–orbit coupling brings. The real moments on plutonium, and their order, may be quite different, or they may vanish.", "An order of the f orbitals strains the crystal by up to 0.2% and shifts atoms by up to 0.02 Å, which is averaged out in the structure that is given."]}, "run_times": {"this_property": ["Our DFT code, r²SCAN+U single point with Bader charges (18 atoms, 60 k-points, spin-polarised): 77 s on 16 vCPUs (Intel Xeon)."]}}